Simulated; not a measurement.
{"formula": "Gd2Ge2O7", "space_group": "P1", "property": "orbital make-up of the electronic states", "method": {"name": "r²SCAN, with Löwdin's projections of the states", "program": "our DFT code", "known_error": "In our tests on 61 crystals, our DFT code and VASP agreed within 0.05 eV on a centre and 1 point on a share nine times in ten, but another choice of orbitals often changes a share by 10 to 60% of itself, and typically moves a centre by 0.1 eV, or by 0.3 for an early metal's d and 0.7 for a metal's p."}, "notes": ["Our DFT code projects the states on free atoms' orbitals, made orthogonal by Löwdin's method, and our own script averages over energy, so counts and shares are approximate.", "A shell's centre is the mean energy of the middle 80% of its filled states, over all its element's atoms, and its marks are the means around their 10% and 90% points. Its count includes its share of the bonds, so a formally empty shell has one too.", "What a shell has below the lowest energy that is counted, as in the 2s bands of N, O and F, is left out, so its count can be short.", "r²SCAN puts Gd's filled 4f states about 3 eV too high, and its empty ones too low.", "Energies are from the valence-band top, and states are counted down to −12 eV, or −17 for Ge 4s. A shell may have gaps between its marks, so its centre is a mean and needn't be a level. Weight in a distant band can pull a mark far out, and the centre too.", "The shares of the highest filled and the lowest empty state are means over any states that are degenerate with them. Those within 0.3 eV can differ, since a flatter band nearby can outweigh that state.", "The d shell of Gd is wide enough to take in part of the neighbours' states, so its weight in the filled states can be too high.", "These states are calculated without spin–orbit coupling, which would split Gd 4f.", "The remaining notes are on the crystal's structure and ground state.", "A real form can lie above another if it is made at high pressure or temperature. DFT can also misrank two forms, as r²SCAN puts rutile above anatase, and hcp Co above bcc.", "The gap in r²SCAN is typically 20 to 30% too narrow, by our tests.", "r²SCAN can choose the wrong magnetic order, or give one to a crystal that really has none."], "caution": "Some of these results are doubtful; see the notes after them.", "structure": {"cell": {"a": 6.802, "b": 6.856, "c": 18.478, "alpha": 88.43, "beta": 86.07, "gamma": 88.3}, "sites": [["Gd", "1a", 0, 0, 0], ["Gd", "1a", 0.0279, 0.3352, 0.3215], ["Gd", "1a", 0.1234, 0.2576, 0.82], ["Gd", "1a", 0.3012, 0.7467, 0.5108], ["Gd", "1a", 0.4003, 0.3526, 0.6492], ["Gd", "1a", 0.4252, 0.4374, 0.1737], ["Gd", "1a", 0.5026, 0.0146, 0.3043], ["Gd", "1a", 0.7007, 0.5254, 0.0014], ["Gd", "1a", 0.8077, 0.4798, 0.498], ["Gd", "1a", 0.8227, 0.7858, 0.8211], ["Gd", "1a", 0.9035, 0.0914, 0.6496], ["Gd", "1a", 0.9176, 0.6962, 0.1696], ["Ge", "1a", 0.0222, 0.8426, 0.3565], ["Ge", "1a", 0.2058, 0.4997, 0.9945], ["Ge", "1a", 0.2726, 0.7465, 0.8515], ["Ge", "1a", 0.2874, 0.2404, 0.4919], ["Ge", "1a", 0.3976, 0.8857, 0.699], ["Ge", "1a", 0.4238, 0.899, 0.121], ["Ge", "1a", 0.5408, 0.5456, 0.3321], ["Ge", "1a", 0.5506, 0.0376, 0.9693], ["Ge", "1a", 0.6179, 0.2854, 0.8274], ["Ge", "1a", 0.7014, 0.984, 0.4698], ["Ge", "1a", 0.8944, 0.2271, 0.1683], ["Ge", "1a", 0.93, 0.555, 0.6562], ["O", "1a", 0.0062, 0.6707, 0.2906], ["O", "1a", 0.0142, 0.6579, 0.0283], ["O", "1a", 0.0472, 0.5868, 0.5706], ["O", "1a", 0.0267, 0.7622, 0.446], ["O", "1a", 0.0654, 0.3698, 0.6999], ["O", "1a", 0.0866, 0.313, 0.9545], ["O", "1a", 0.1021, 0.595, 0.8197], ["O", "1a", 0.1061, 0.338, 0.4399], ["O", "1a", 0.0875, 0.3796, 0.1907], ["O", "1a", 0.1087, 0.9389, 0.88], ["O", "1a", 0.1699, 0.0299, 0.322], ["O", "1a", 0.1815, 0.017, 0.7271], ["O", "1a", 0.21, 0.1032, 0.5705], ["O", "1a", 0.2567, 0.7288, 0.1549], ["O", "1a", 0.3475, 0.9836, 0.0307], ["O", "1a", 0.3652, 0.6336, 0.9298], ["O", "1a", 0.3614, 0.6921, 0.6446], ["O", "1a", 0.3923, 0.3588, 0.3009], ["O", "1a", 0.4111, 0.7256, 0.381], ["O", "1a", 0.3907, 0.4289, 0.05], ["O", "1a", 0.4333, 0.3574, 0.7719], ["O", "1a", 0.4356, 0.4258, 0.5216], ["O", "1a", 0.4571, 0.1515, 0.8916], ["O", "1a", 0.4753, 0.8028, 0.7902], ["O", "1a", 0.454, 0.0886, 0.1786], ["O", "1a", 0.4528, 0.0725, 0.4443], ["O", "1a", 0.5666, 0.0553, 0.6652], ["O", "1a", 0.6101, 0.6726, 0.2482], ["O", "1a", 0.6373, 0.7679, 0.5137], ["O", "1a", 0.6419, 0.7704, 0.0934], ["O", "1a", 0.7201, 0.1893, 1.0016], ["O", "1a", 0.7315, 0.4396, 0.3803], ["O", "1a", 0.7143, 0.8452, 0.9411], ["O", "1a", 0.7347, 0.4093, 0.6327], ["O", "1a", 0.7359, 0.4723, 0.8676], ["O", "1a", 0.7564, 0.4102, 0.1238], ["O", "1a", 0.7874, 0.1762, 0.2544], ["O", "1a", 0.7849, 0.9775, 0.3761], ["O", "1a", 0.8032, 0.1419, 0.526], ["O", "1a", 0.8082, 0.1264, 0.7936], ["O", "1a", 0.8567, 0.769, 0.6984], ["O", "1a", 0.971, 0.0194, 0.1221]], "relaxed_in": "r²SCAN", "starting_structure": "a measured one from the Crystallography Open Database"}, "values": {"filled_shells": {"Gd 5d": {"electrons_per_atom": 1.1, "centre_eV": -2.74, "lower_mark_eV": -5.1, "upper_mark_eV": -1.1}, "Gd 4f": {"electrons_per_atom": 7.1, "centre_eV": -2.35, "lower_mark_eV": -2.8, "upper_mark_eV": -1.6}, "Ge 4s": {"electrons_per_atom": 0.5, "centre_eV": -6.88, "lower_mark_eV": -8.8, "upper_mark_eV": -5.2}, "Ge 4p": {"electrons_per_atom": 1.0, "centre_eV": -3.94, "lower_mark_eV": -5.2, "upper_mark_eV": -2.2}, "O 2p": {"electrons_per_atom": 5.0, "centre_eV": -2.24, "lower_mark_eV": -5.1, "upper_mark_eV": -0.6}}, "shares_within_0.3_eV_of_the_valence_band_top_percent": {"O 2p": 94, "Gd 4f": 3, "Gd 5d": 1, "Ge 4p": 1, "the rest": 2}, "shares_within_0.3_eV_of_the_conduction_band_bottom_percent": {"Gd 4f": 22, "Ge 4s": 20, "O 2p": 13, "Ge 4p": 4, "Gd 5d": 2, "the rest": 40}, "shares_of_the_highest_filled_state_percent": {"O 2p": 96, "Gd 4f": 1, "Gd 5d": 1, "Ge 4p": 1, "the rest": 2}, "shares_of_the_lowest_empty_state_percent": {"Ge 4s": 22, "O 2p": 13, "Gd 4f": 5, "Ge 4p": 3, "Gd 5d": 1, "the rest": 55}}, "ground_state": {"method": "r²SCAN", "program": "our DFT code", "energy_above_hull_meV_per_atom": 8, "magnetic_order": "ferrimagnetic", "kind_of_order_is_decided_in_this_method": false}, "notes_on_the_results": {"notes": ["The rest of the states lies in shells that aren't named, such as most elements' outer s, or in no orbital, as between the atoms. At the conduction-band bottom it is so large that the named shells are a poor description. Most metals' empty p shells aren't projected on, so their neighbours' counts and shares take in part of that weight.", "The remaining notes are on the crystal's structure and ground state.", "The crystal lies 8 meV per atom above another structure of this formula, one from OQMD in space group P4_12_12.", "The magnetic order is undecided, since the lowest states are too close to rank with confidence. Its opposed Gd moments are equal, as in an antiferromagnet, and it counts as ferrimagnetic only because no symmetry relates their sites."]}, "run_times": {"this_property": ["Our DFT code, r²SCAN single point with density of states (66 atoms, 48 k-points, 192-point k-mesh for the density of states, spin-polarised): 50 min on 16 vCPUs (AMD EPYC)."]}}